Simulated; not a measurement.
{"material": "amorphous SiO₂/largely crystalline HfO₂ with an oxide layer of 75% Pb and 25% Ta", "family": "dipole layers between amorphous silica and largely crystalline hafnia", "design": {"dopant": "Pb", "codopant": "Ta", "share": 25}, "added_cations_1e14_per_cm2": {"Pb": 5.44, "Ta": 1.81}, "method": "Learned potentials made this structure. NEP89 quenched the two films, and PET-MAD relaxed them, and then, with every mass set to 25 u, melted the middle of the stack at 5000 K, held it at 3200 K for 4.5 ps, cooled it to 1400 K in 9 ps and then to 100 K, and relaxed it. r²SCAN at 500 eV (PAW, Γ point, dipole correction) then relaxed it for up to 12 steps, towards 0.12 eV/Å. Atoms tagged 0 stayed where the potentials put them, and those tagged 2 moved as one body. The undoped stacks' and crystalline oxides' values were calculated beforehand in the DFT code, with the same PAW files. A threshold shift is the vacuum step of a blank, which is the same stack with a layer of HfO₂, less this stack's.", "check_against_measurements": "This method missed its check: for six elements, differences between mean shifts were 0.32 V off, where 0.25 was allowed and predicting no change gives 0.44. That supports a large change's direction, and not its size. The other quantities are unchecked. No measured shift was compared for Pb.", "limits": "There is no silicon channel, gate metal or fixed charge, and the layer was put at the interface by hand. The potentials have no explicit long-range electrostatics. PET-MAD's energies favour large dipoles more than r²SCAN's do, so it probably exaggerates differences between layers. The slab's free faces can set its gap. The melt's height is fixed by an assumed volume for each oxide, which the added thickness mostly repeats.", "note": "This is one small glass. Its step scatters from glass to glass by 0.6 to 1.2 V, depending on the layer, so only the mean of many is a prediction. A state's shares are as the DFT code divides it among the atoms, and another division would give other shares.", "zero_of_the_shifts": "The blank only adds HfO₂ to HfO₂, which should shift nothing, yet its vacuum step lies 0.26 ± 0.05 V from that of the stack with no layer, for an unknown cause. So the zero of these shifts is unsure by about that much, and those from the blank were mostly more negative than the measured ones.", "threshold_shift_of_all_cells_V": {"mean": -0.718, "standard_error": 0.073, "cells": 128, "mean_from_the_stack_with_no_layer": -0.453}, "r2SCAN": {"vacuum_step_hafnia_less_silica_eV": -0.969, "slab_gap_eV": 3.54, "highest_filled_state_shares": {"Si": 0.03, "O": 0.73, "Hf": 0.02, "Ta": 0.0, "Pb": 0.22}, "lowest_empty_state_shares": {"Si": 0.02, "O": 0.39, "Hf": 0.0, "Ta": 0.01, "Pb": 0.57}, "threshold_shift_V": 0.007, "largest_force_left_eV_per_angstrom": 0.116, "dopants": {"Pb": {"effective_coordination_number": 3.92, "oxygen_bond_angstrom": 2.398, "share_of_its_oxygens_on_Si": 0.46, "share_of_its_oxygens_on_Hf": 0.67}, "Ta": {"effective_coordination_number": 4.39, "oxygen_bond_angstrom": 1.902, "share_of_its_oxygens_on_Si": 0.0, "share_of_its_oxygens_on_Hf": 0.89}}, "Si_O_Si_bridges": 39, "oxygens_on_one_Si": 18, "O_O_bonds": 0}, "structure_from_the_learned_potentials": {"cell_angstrom": [10.5, 10.5, 30.0], "elements": "Si O Si O O Si Si O Si O O O O Si O Si O O O O Si O Si O O Si Si Si O O O O Si O O Si O O O Si O O O Si O Si O O O O O O O Si Si O O O O O O O Si Si Si O Si O O Si O O Hf Hf Hf Hf Hf O O O Hf Hf O Hf Hf O O O O O O Hf O O O O O O Hf Hf O Hf O O O O O O Hf O O O Hf O Hf O Hf Hf O O O O O Hf O Hf O O O O O Hf Hf O Hf Hf O O O O O O O O Ta Pb Pb O Pb Pb Pb Pb Ta O O O O O O O O O O", "tags": "1111001010010000000001011110000101010010101000101011001100011111111100112221222221112211211212121111121211121212221211212212121212211221211121221111111111111111111", "positions_angstrom": [[7.286, 4.816, 9.289], [5.177, 2.682, 12.315], [6.172, 0.299, 15.763], [9.29, 10.216, 12.782], [0.617, 8.298, 5.969], [5.634, 7.336, 8.649], [4.864, 3.337, 10.897], [6.863, 6.361, 9.099], [8.856, 9.512, 11.332], [8.092, 10.269, 8.045], [0.619, 5.64, 6.104], [4.86, 7.996, 9.904], [3.835, 1.949, 5.478], [0.667, 4.243, 6.934], [4.625, 6.351, 7.823], [8.202, 0.136, 6.45], [4.425, 3.103, 7.72], [7.179, 9.641, 5.638], [0.771, 4.534, 8.533], [8.822, 2.155, 8.679], [4.677, 1.736, 8.558], [6.244, 3.949, 10.187], [8.435, 2.931, 7.312], [2.188, 8.6, 10.033], [3.084, 5.137, 13.526], [10.443, 3.876, 12.783], [8.766, 10.348, 14.359], [1.352, 7.004, 6.564], [7.817, 1.752, 6.328], [5.42, 7.312, 5.477], [9.778, 3.491, 6.612], [0.327, 6.476, 10.382], [3.579, 0.453, 6.121], [3.908, 3.574, 15.567], [2.006, 3.444, 6.502], [3.612, 8.36, 10.875], [9.753, 10.49, 5.97], [1.272, 7.04, 8.198], [1.078, 2.85, 13.347], [5.799, 8.831, 6.043], [5.951, 9.283, 16.235], [2.869, 7.014, 6.016], [8.705, 8.869, 14.999], [7.788, 0.97, 9.093], [6.238, 1.427, 8.882], [0.658, 9.84, 6.466], [8.823, 4.881, 9.79], [2.009, 0.063, 5.912], [0.254, 4.004, 11.183], [0.725, 9.852, 8.075], [8.255, 0.334, 10.513], [2.109, 1.905, 15.76], [3.978, 0.544, 7.699], [3.627, 3.347, 6.324], [3.917, 5.653, 12.252], [10.248, 9.02, 10.388], [5.976, 8.555, 7.636], [4.214, 4.76, 5.725], [7.401, 4.099, 7.835], [5.482, 5.783, 12.694], [7.898, 8.283, 11.561], [4.094, 2.151, 10.009], [7.648, 2.55, 17.322], [10.431, 4.958, 9.915], [3.647, 2.13, 16.299], [8.905, 3.671, 13.298], [0.803, 7.814, 9.608], [3.826, 4.592, 11.011], [4.566, 9.791, 5.56], [4.319, 6.324, 6.22], [7.16, 0.372, 14.439], [3.31, 7.072, 11.788], [7.005, 4.35, 22.991], [9.593, 2.596, 24.09], [4.342, 9.599, 24.082], [3.071, 5.986, 20.291], [9.595, 9.596, 24.087], [8.446, 0.85, 24.515], [5.596, 6.097, 22.507], [2.874, 6.099, 22.702], [1.759, 4.35, 22.994], [2.666, 2.751, 19.685], [5.85, 9.412, 19.253], [8.232, 7.638, 16.525], [9.592, 6.095, 24.089], [5.636, 4.352, 24.466], [9.619, 0.407, 20.135], [4.203, 1.451, 20.415], [0.386, 7.852, 24.456], [6.681, 6.864, 17.535], [0.276, 5.172, 13.784], [1.759, 7.85, 22.986], [9.999, 5.555, 19.363], [8.444, 4.35, 24.518], [8.342, 9.061, 17.933], [0.385, 4.345, 24.464], [9.74, 0.817, 15.24], [1.066, 3.126, 18.405], [5.141, 8.121, 17.789], [9.045, 4.858, 15.038], [4.604, 6.769, 15.961], [7.008, 7.844, 22.988], [8.179, 7.91, 20.815], [2.872, 2.602, 22.706], [6.823, 0.823, 20.793], [3.115, 8.449, 17.272], [0.987, 0.3, 17.941], [0.347, 2.592, 22.508], [4.596, 10.079, 20.615], [8.126, 6.095, 22.696], [4.3, 4.069, 19.953], [5.593, 2.608, 22.506], [7.009, 0.849, 22.988], [2.872, 9.6, 22.694], [0.602, 5.055, 17.732], [5.635, 0.851, 24.455], [0.233, 1.744, 16.705], [10.041, 6.965, 20.656], [8.446, 7.842, 24.515], [6.721, 3.104, 18.527], [8.121, 2.601, 22.701], [3.195, 7.853, 24.513], [1.563, 1.245, 20.687], [4.342, 2.601, 24.092], [6.877, 1.2, 16.884], [1.756, 0.849, 22.988], [7.792, 3.675, 16.168], [3.195, 0.848, 24.514], [2.269, 5.684, 18.55], [0.344, 9.6, 22.502], [5.636, 7.85, 24.459], [8.087, 9.618, 19.764], [5.901, 2.784, 20.358], [3.195, 4.353, 24.523], [4.344, 6.1, 24.092], [1.945, 4.055, 14.731], [5.595, 9.595, 22.499], [1.667, 7.355, 20.906], [10.4, 8.577, 19.544], [7.094, 4.159, 20.97], [0.351, 6.095, 22.509], [2.668, 8.512, 14.38], [0.386, 0.844, 24.462], [8.118, 9.597, 22.706], [2.889, 7.363, 15.809], [9.609, 2.73, 20.394], [1.205, 0.39, 9.873], [4.547, 6.918, 19.325], [2.928, 0.044, 13.531], [5.225, 4.923, 17.681], [5.958, 3.868, 13.951], [6.566, 7.774, 13.338], [0.969, 10.157, 19.645], [9.104, 2.128, 17.864], [1.913, 4.286, 20.883], [0.164, 3.744, 16.047], [2.824, 9.59, 19.881], [9.631, 6.179, 16.655], [1.792, 5.784, 16.009], [7.756, 6.331, 14.794], [3.818, 9.712, 11.682], [3.696, 2.241, 17.894], [4.658, 1.006, 15.553]]}, "structure_after_r2SCAN": {"cell_angstrom": [10.5, 10.5, 30.0], "elements": "Si O Si O O Si Si O Si O O O O Si O Si O O O O Si O Si O O Si Si Si O O O O Si O O Si O O O Si O O O Si O Si O O O O O O O Si Si O O O O O O O Si Si Si O Si O O Si O O Hf Hf Hf Hf Hf O O O Hf Hf O Hf Hf O O O O O O Hf O O O O O O Hf Hf O Hf O O O O O O Hf O O O Hf O Hf O Hf Hf O O O O O Hf O Hf O O O O O Hf Hf O Hf Hf O O O O O O O O Ta Pb Pb O Pb Pb Pb Pb Ta O O O O O O O O O O", "tags": "1111001010010000000001011110000101010010101000101011001100011111111100112221222221112211211212121111121211121212221211212212121212211221211121221111111111111111111", "positions_angstrom": [[7.308, 4.814, 9.296], [5.306, 2.622, 12.316], [6.816, 0.131, 15.595], [9.754, 10.13, 12.572], [0.617, 8.298, 5.969], [5.634, 7.336, 8.649], [4.922, 3.295, 10.923], [6.863, 6.361, 9.099], [8.994, 9.487, 11.239], [8.092, 10.269, 8.045], [0.619, 5.64, 6.104], [4.912, 8.062, 9.868], [3.835, 1.949, 5.478], [0.667, 4.243, 6.934], [4.625, 6.351, 7.823], [8.202, 0.136, 6.45], [4.425, 3.103, 7.72], [7.179, 9.641, 5.638], [0.771, 4.534, 8.533], [8.822, 2.155, 8.679], [4.677, 1.736, 8.558], [6.273, 3.925, 10.177], [8.435, 2.931, 7.312], [2.216, 8.482, 10.062], [3.639, 5.391, 13.716], [10.991, 3.666, 12.654], [9.403, 10.175, 14.192], [1.352, 7.004, 6.564], [7.817, 1.752, 6.328], [5.42, 7.312, 5.477], [9.778, 3.491, 6.612], [0.356, 6.403, 10.412], [3.579, 0.453, 6.121], [4.625, 3.451, 15.269], [2.006, 3.444, 6.502], [3.672, 8.362, 10.846], [9.753, 10.49, 5.97], [1.272, 7.04, 8.198], [1.77, 2.732, 13.059], [5.799, 8.831, 6.043], [6.516, 9.132, 16.051], [2.869, 7.014, 6.016], [9.358, 8.678, 14.79], [7.788, 0.97, 9.093], [6.238, 1.427, 8.882], [0.658, 9.84, 6.466], [8.843, 4.831, 9.843], [2.009, 0.063, 5.912], [0.47, 3.864, 11.047], [0.725, 9.852, 8.075], [8.304, 0.314, 10.497], [2.839, 1.804, 15.552], [3.978, 0.544, 7.699], [3.627, 3.347, 6.324], [4.281, 5.719, 12.261], [10.28, 8.932, 10.252], [5.976, 8.555, 7.636], [4.214, 4.76, 5.725], [7.401, 4.099, 7.835], [5.887, 5.77, 12.481], [8.016, 8.306, 11.566], [4.107, 2.161, 10.016], [8.382, 2.257, 17.138], [10.464, 4.899, 9.92], [4.399, 2.024, 16.035], [9.532, 3.355, 13.282], [0.823, 7.733, 9.623], [3.919, 4.563, 11.162], [4.566, 9.791, 5.56], [4.319, 6.324, 6.22], [7.83, 0.23, 14.31], [3.558, 7.073, 11.781], [7.983, 4.032, 22.774], [10.571, 2.279, 23.872], [5.32, 9.281, 23.865], [3.963, 5.636, 20.076], [10.573, 9.279, 23.87], [9.424, 0.532, 24.298], [6.574, 5.78, 22.289], [3.852, 5.781, 22.485], [2.737, 4.032, 22.776], [3.549, 2.462, 19.458], [6.697, 9.086, 19.044], [9.056, 7.412, 16.361], [10.57, 5.778, 23.872], [6.614, 4.035, 24.248], [10.571, -0.002, 19.862], [5.119, 1.163, 20.142], [1.364, 7.534, 24.238], [7.469, 6.734, 17.322], [0.874, 4.955, 13.643], [2.737, 7.532, 22.768], [10.868, 5.221, 19.261], [9.422, 4.032, 24.3], [9.234, 8.871, 17.712], [1.363, 4.027, 24.246], [10.503, 0.564, 15.015], [1.813, 2.763, 18.236], [5.817, 7.887, 17.554], [9.7, 4.611, 14.949], [5.43, 6.486, 15.753], [7.986, 7.527, 22.77], [9.15, 7.66, 20.56], [3.85, 2.284, 22.488], [7.769, 0.525, 20.562], [3.802, 7.985, 17.025], [1.868, -0.016, 17.634], [1.325, 2.274, 22.29], [5.495, 9.798, 20.414], [9.104, 5.778, 22.478], [5.203, 3.777, 19.803], [6.571, 2.29, 22.289], [7.987, 0.532, 22.77], [3.85, 9.283, 22.477], [1.392, 4.725, 17.604], [6.613, 0.533, 24.237], [0.99, 1.455, 16.536], [10.99, 6.695, 20.458], [9.424, 7.525, 24.298], [7.569, 2.875, 18.371], [9.099, 2.284, 22.484], [4.173, 7.536, 24.295], [2.498, 0.892, 20.414], [5.32, 2.283, 23.875], [7.537, 0.934, 16.776], [2.734, 0.532, 22.771], [8.438, 3.382, 15.983], [4.173, 0.53, 24.296], [3.145, 5.17, 18.379], [1.322, 9.283, 22.284], [6.614, 7.532, 24.241], [8.902, 9.369, 19.542], [6.8, 2.52, 20.18], [4.173, 4.035, 24.305], [5.322, 5.782, 23.874], [2.569, 3.863, 14.566], [6.573, 9.278, 22.282], [2.641, 7.066, 20.71], [11.477, 8.152, 19.191], [8.053, 3.855, 20.768], [1.329, 5.777, 22.291], [3.434, 8.275, 14.246], [1.364, 0.527, 24.244], [9.096, 9.279, 22.488], [3.661, 6.945, 15.501], [10.552, 2.374, 20.186], [1.343, 0.303, 9.894], [5.39, 6.567, 19.052], [3.193, -0.147, 13.549], [6.148, 4.729, 17.503], [6.54, 3.78, 13.689], [7.024, 7.609, 13.449], [1.906, 9.798, 19.332], [9.846, 1.801, 17.627], [2.81, 3.945, 20.691], [0.87, 3.468, 15.884], [3.806, 9.284, 19.562], [10.344, 5.874, 16.563], [2.441, 5.489, 15.926], [8.471, 6.116, 14.664], [3.791, 9.798, 11.518], [4.498, 2.114, 17.623], [5.368, 0.898, 15.304]]}, "run_times": ["melt and quench of 2 cells with the learned potential PET-MAD, 64 runs (163 atoms): 2,686 to 6,185 s each on 4 vCPUs (AMD EPYC).", "r²SCAN relaxation, 128 runs (163 atoms): 104 to 767 s each on 16 vCPUs (AMD EPYC, Intel Xeon).", "HSE06 single point, 4 runs (163 atoms): 394 to 766 s each on 16 vCPUs (AMD EPYC, Intel Xeon)."]}